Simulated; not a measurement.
{"formula": "AmMo2O7F", "space_group": "P2/c", "property": "relaxed structure and formation energy", "method": {"name": "r²SCAN", "program": "dft", "known_error": "On compounds of Pa to Cm in our tests, with or without rVV10, it missed over 50 measured formation enthalpies by 0.07 to 0.08 eV per atom and 147 volumes by 2.2% on average."}, "notes": ["DFT took every step of the relaxation. No distortion of lower symmetry was looked for, except any that an order of spins or orbitals brings, so the crystal may be unstable against one.", "The values with spin–orbit coupling rest on a further run, with no atom moved and the spins started along c. All the others leave it out. With Pa to Cm we haven't tested the coupling's effect on the formation energy against measurement, and it can differ much between functionals and between programs.", "The hull is built from a list of measured and predicted phases of these elements, in the same method. Most of those were relaxed by a learned potential and then loosely by DFT, which in a few left the potential's cell as it was.", "In our tests the cohesive energies of 22 transition metals missed by 0.4 eV per atom on average, and a compound carries its elements' errors in proportion.", "In our tests the cohesive energies of Th to Cm missed by up to 1 eV per atom.", "The density takes Am's mass number as 243.", "A label such as O1 counts that element's sites, in the structure's order.", "Our list of phases has no other structure of this formula, so none was compared.", "Nearly all the compounds of Am from which the hull is built are copies of like elements' compounds, so a missing competing phase is likelier than usual.", "A partly filled 5f shell has several states in r²SCAN, and a calculation can end in one that is up to 0.1 eV per atom above the lowest, with another gap and another ranking of the magnetic orders. In our tests against measurement, r²SCAN bound trivalent americium too weakly, by about 0.8 eV for each Am atom, and tetravalent by 0.4. So it can make americium divalent where it really isn't.", "The moments on americium are the spins alone, without the orbital moment. In trivalent americium, the usual kind, the orbital moment cancels the spin, so americium may really have no moment.", "Americium has no stable isotope, so this crystal is radioactive.", "Its gap is called direct or indirect in the zone of the magnetic cell, which is twice as large as the crystal's primitive cell and folds its bands. r²SCAN puts the filled 5f levels of americium too high and the empty ones too low, so the real gap may be much wider than r²SCAN's, as it was by 1.5 to 2 eV in our tests of three dioxides.", "r²SCAN can choose the wrong magnetic order, or give one to a crystal that really has none."], "caution": "Some of these results are doubtful; see the notes after them.", "structure": {"cell": {"a": 4.43, "b": 6.741, "c": 11.436, "beta": 90.67}, "sites": [["Am", "2e", 0, 0.1919, 0.25], ["Mo", "4g", 0.1053, 0.3393, 0.5957], ["O", "2e", 0, 0.5585, 0.25], ["O", "4g", 0.0024, 0.3538, 0.4365], ["O", "4g", 0.021, 0.0922, 0.6267], ["O", "4g", 0.4887, 0.3505, 0.5992], ["F", "2f", 0.5, 0.1951, 0.25]], "relaxed_in": "r²SCAN", "before_relaxation": {"source": "a guess, made by putting other elements into another crystal's structure, with its cell estimated from like compounds, by learned potentials and a fit to DFT's volumes", "space_group": "P2/c", "cell": {"a": 4.521, "b": 6.768, "c": 11.504, "beta": 90.42}, "sites": [["Am", "2e", 0, 0.1846, 0.25], ["Mo", "4g", 0.1072, 0.3473, 0.5966], ["O", "2e", 0, 0.551, 0.25], ["O", "4g", 0.0047, 0.3533, 0.4377], ["O", "4g", 0.0219, 0.1019, 0.6277], ["O", "4g", 0.4804, 0.3588, 0.6003], ["F", "2f", 0.5, 0.1942, 0.25]]}}, "values": {"formation_energy_eV_per_atom": -2.536, "energy_above_hull_meV_per_atom": 19, "cohesive_energy_eV_per_atom": 5.66, "band_gap_eV": 0.63, "gap_is_direct": true, "least_direct_gap_eV": 0.63, "density_g_per_cm3": 5.5, "volume_Å3_per_atom": 15.52, "magnetic_order": "antiferromagnetic", "kind_of_order_is_decided_in_this_method": true, "net_moment_μB_per_formula_unit": 0.0, "formation_energy_with_spin_orbit_eV_per_atom": -2.554, "band_gap_with_spin_orbit_eV": 0.6, "dimensions_of_bonding": 3, "is_polar": false, "nearest_neighbours_Å": {"Mo–O": 1.7, "Am–F": 2.21}, "neighbours": {"Am": "2 F at 2.21 Å and 5 O (2 at 2.38, 2 at 2.40 and 1 at 2.47 Å) [AmF₂O₅ pentagonal bipyramid]", "Mo": "5 O at 1.70 to 2.15 Å [MoO₅ square pyramid; 1 more O at 2.73 Å]", "O1": "2 Mo at 1.96 Å (139° apart) and 1 Am at 2.47 Å", "O2": "2 Mo at 1.87 and 2.15 Å (105° apart) and 1 Am at 2.40 Å", "O3": "1 Mo at 1.74 Å and 1 Am at 2.38 Å", "O4": "1 Mo at 1.70 Å", "F": "2 Am at 2.21 Å (179° apart)"}, "shortest_distances_of_other_pairs_Å": {"Mo–Mo": 3.21, "Am–Mo": 3.65}, "lowest_mixture_of_other_formulas": [{"formula": "AmMoO4F", "space_group": "P2_1/c", "share_of_atoms": 0.636, "formation_energy_eV_per_atom": -2.833, "structure_is_by_analogy": true}, {"formula": "MoO3", "space_group": "P2_1/c", "share_of_atoms": 0.364, "formation_energy_eV_per_atom": -2.069, "structure_is_from": "the Materials Project"}], "energy_above_that_mixture_meV_per_atom": 19}, "notes_on_the_results": {"notes": ["Through its 5 O and 2 F, Am shares edges with 2 Mo, and corners with 2 Am and 4 Mo. Through its 5 O, Mo shares edges with 1 Am and 1 Mo, and corners with 2 Am and 1 Mo (Mo–O–Mo 139°).", "The formation energy is relative to distorted double hcp Am (antiferromagnetic in r²SCAN, unlike the real metal), bcc Mo, O₂ molecules and F₂ molecules.", "The MoO₃ in the mixture lies 28 meV per atom below a measured form, which is in space group Pnma (COD 9014987).", "The relaxed crystal is itself among the listed phases, one built by analogy with a form of YMo₂O₇F.", "Spin–orbit coupling changes the gap by at most a third, and on average narrows the direct gaps by under a third of the least one, so the bands are taken not to be inverted by it. Its band edges weren't searched for again with spin–orbit coupling, so its gap with that may be too wide."]}, "run_times": {"relaxation_and_ground_state": ["r²SCAN single point (22 atoms, 30 k-points, spin-polarised): 2.5 min on 4 vCPUs (Intel Xeon).", "r²SCAN single point, 20 runs (spin-polarised): from 17 s (22 atoms, 36 k-points, light settings) to 3.4 min (44 atoms, 72 k-points) on 16 vCPUs (Intel Xeon), summing to 18 min.", "r²SCAN relaxation (22 atoms, 60 k-points, spin-polarised, 8 steps): 11 min on 16 vCPUs (Intel Xeon).", "r²SCAN single point with band energies, 3 runs (44 atoms, spin-polarised): from 4.1 min (24 k-points, bands at 13 k-points) to 14 min (72 k-points, bands at 141 k-points) on 16 vCPUs, summing to 29 min.", "r²SCAN+SOC single point with band energies (44 atoms, 24 k-points, bands at 13 k-points): 21 min on 16 vCPUs (Intel Xeon).", "Together these used 21 vCPU-hours."]}}